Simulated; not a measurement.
{"formula": "MgSiAsP", "space_group": "I2_12_12_1", "property": "point defect", "of": {"defect": "C on As's site"}, "method": {"name": "DD-RSH-CAM supercell at one k-point, with the atoms held where r²SCAN left them after a search in PBEsol, and corrected for its size", "program": "VASP 6.6.1, with our DFT code for the band gap and the permittivities, and pydefect 0.10.1 for the correction", "known_error": "Four deep acceptors' levels were 0.4 to 1.2 eV deeper than measured."}, "notes": ["Charges from +1 to −1 were calculated, in a supercell of 48 atoms whose images lie 10.6 Å apart. There, at one mean-value k-point, away from Γ, VASP relaxed nine defect structures with PBEsol, and then, with r²SCAN, the best at each charge that the defect held. A relaxation stops, often at its first step in the second functional, once it is predicted to gain under 4 meV more in the first or 8 meV in the second, and that gain is counted. One that runs out of steps may have up to 50 meV left. The size correction (after Kumagai and Oba) uses a static permittivity of 10.3 to 10.7 by axis.", "Only the nearest neighbours are listed, so longer bonds may be left out.", "The remaining notes are on the crystal's structure and ground state.", "The gap in r²SCAN is typically 20 to 30% too narrow, by our tests."], "caution": "Some of these results are doubtful; see the notes after them.", "structure": {"cell": {"a": 5.78, "b": 5.853, "c": 10.44}, "sites": [["Mg", "4c", 0, 0.25, 0.1172], ["Si", "4c", 0, 0.25, 0.621], ["As", "4a", 0.2838, 0, 0.25], ["P", "4b", 0.25, 0.5452, 0]], "relaxed_in": "r²SCAN", "starting_structure": "a calculated one, made by putting other elements into a structure from the Materials Project or the Crystallography Open Database and relaxing it with the learned potential PET-OMat"}, "values": {"host_band_gap_eV": 2.03, "stable_charges": null, "transition_levels": [{"charges": "+1/-1", "above_valence_band_eV": null, "below_conduction_band_eV": null}]}, "ground_state": {"method": "r²SCAN", "program": "our DFT code", "energy_above_hull_meV_per_atom": 5, "magnetic_order": "none"}, "notes_on_the_results": {"notes": ["VASP then ran DD-RSH-CAM on two of the defect's structures and on the perfect cell, with the atoms held. Those are the states that were stable in r²SCAN or might become so, and the hybrid hasn't tested any other charge. The valence-band top is the perfect cell's highest level, moved by r²SCAN's step from its k-point to the true top, and the gap of 2.0 eV is DD-RSH-CAM's by our DFT code. DD-RSH-CAM's share of exact exchange falls from 100% at short range to 12% at long range, which is the inverse of the crystal's electronic permittivity, and is half way between at 0.4 Å.", "The study in r²SCAN has these doubts. At a charge of +1, but for the move of the valence-band top to HSE06's, holes are bound hardly more deeply than in the perfect crystal, if at all, and may lie on the host. So that charge isn't counted. Whether a charge more positive than −1 is stable isn't known, since that turns on an energy that this method can't give. The hybrid ran only on its structures, so a level beside a charge of +1 isn't settled here either.", "As the Fermi level rises through the gap, the defect's charge seems to go from +1 to −1. (+1/−1) isn't settled, and came out 0.42 eV above the valence-band top and 1.61 eV below the conduction-band bottom. It takes more than one electron at once (negative U), and there the charge 0 lies 0.37 eV higher by a hydrogen-like estimate.", "Counting from the valence-band top, the study from r²SCAN's energies, in HSE06's gap of 1.9 eV, has (+1/−1) at 0.24 eV. That puts (+1/−1) 1.65 eV below HSE06's conduction-band bottom. Not all of that study's levels are settled.", "At a charge of −1, it has 2 Si at 1.85 Å and 2 Mg at 2.23 Å, where As had 2 Si at 2.35 Å and 2 Mg at 2.60 Å. At a charge of +1, it has 2 Si at 1.80 to 1.84 Å and 2 Mg at 2.22 Å, where As had 2 Si at 2.35 Å and 2 Mg at 2.60 Å, and 2 P atoms have moved 0.7 Å off their sites, and two P have formed a bond of 2.30 Å."]}, "run_times": {"this_property": ["Our DFT code, r²SCAN DFPT permittivity and Born charges with their ground state (8 atoms, 96 k-points, further k-points of its own for the field's response): 24 s on 16 vCPUs (AMD EPYC).", "Our DFT code, RPA@r²SCAN dielectric matrix at one q-point with its ground state (8 atoms, 4 k-points, 737 empty bands, 150 eV screening cutoff): 13 s on 16 vCPUs (Intel Xeon).", "Our DFT code, DD-RSH-CAM single point (8 atoms, 4×4×4 k-mesh): 59 s on 16 vCPUs (Intel Xeon Platinum 8124M).", "Our DFT code, DD-RSH-CAM's screened stand-in single point with band energies (8 atoms, 4×4×4 k-mesh, bands at 3 k-points): 63 s on 16 vCPUs (Intel Xeon).", "Our DFT code, r²SCAN single point (8 atoms, 72 k-points): 10 s on 4 vCPUs (AMD EPYC).", "Our DFT code, HSE06 single point with band energies (8 atoms, 4×4×4 k-mesh, bands at 3 k-points): 42 s on 16 vCPUs (AMD EPYC).", "Our DFT code, r²SCAN single point with band energies (8 atoms, 5×5×5 k-mesh, bands at 4 k-points): 11 s on 4 vCPUs (AMD EPYC).", "Our DFT code, r²SCAN DFPT Γ-point phonons, permittivity and Born charges with their ground state (8 atoms, 96 k-points, further k-points of its own for the field's response): 31 s on 16 vCPUs (AMD EPYC).", "pydefect, finite-size charge corrections, 11 runs: 2 to 3 s each on 4 vCPUs, summing to 26 s.", "Its runs, timed or not, include those on the perfect crystal, and the semilocal search for the defect's structures."]}}